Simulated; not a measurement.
{"formula": "Y4RuAu3", "space_group": "P4/mmm", "property": "orbital make-up of the electronic states", "method": {"name": "r²SCAN, with Löwdin's projections of the states", "program": "our DFT code", "known_error": "In our tests on 61 crystals, our DFT code and VASP agreed within 0.05 eV on a centre and 1 point on a share nine times in ten, but another choice of orbitals often changes a share by 10 to 60% of itself, and typically moves a centre by 0.1 eV, or by 0.3 for an early metal's d and 0.7 for a metal's p."}, "notes": ["Our DFT code projects the states on free atoms' orbitals, made orthogonal by Löwdin's method, and our own script averages over energy, so counts and shares are approximate.", "A shell's centre is the mean energy of the middle 80% of its filled states, over all its element's atoms, and its marks are the means around their 10% and 90% points. Its count includes its share of the bonds, so a formally empty shell has one too.", "Energies are from the Fermi level, and states are counted down to −12 eV, or −17 for Y 4d. A shell may have gaps between its marks, so its centre is a mean and needn't be a level. Weight in a distant band can pull a mark far out, and the centre too.", "Densities of states are of both spins, and are converged to about 5%, except beside narrow peaks and in dips. Those at the Fermi level are averaged over about 0.1 eV, so beside a steep edge they take in its tail.", "The rest of the states lies in shells that aren't named, such as most elements' outer s, or in no orbital, as between the atoms. Most metals' empty p shells aren't projected on, so their neighbours' counts and shares take in part of that weight.", "The d shell of Y is wide enough to take in part of the neighbours' states, so its weight in the filled states and at the Fermi level can be too high.", "These states are calculated without spin–orbit coupling, which would split Au 5d."], "structure": {"cell": {"a": 3.52, "c": 14.285}, "sites": [["Y", "2g", 0, 0, 0.1149], ["Y", "2g", 0, 0, 0.3718], ["Ru", "1c", 0.5, 0.5, 0], ["Au", "1d", 0.5, 0.5, 0.5], ["Au", "2h", 0.5, 0.5, 0.2449]], "relaxed_in": "r²SCAN", "starting_structure": "a calculated one from the Alexandria database"}, "values": {"filled_shells": {"Y 4d": {"electrons_per_atom": 2.1, "centre_eV": -2.46, "lower_mark_eV": -5.6, "upper_mark_eV": -0.4}, "Ru 4d": {"electrons_per_atom": 7.5, "centre_eV": -1.76, "lower_mark_eV": -2.7, "upper_mark_eV": -1.0}, "Au 5d": {"electrons_per_atom": 9.6, "centre_eV": -5.11, "lower_mark_eV": -5.7, "upper_mark_eV": -4.2}}, "states_at_the_fermi_level_per_eV_per_atom": 0.59, "mean_states_per_eV_per_atom_in_ranges_from_the_fermi_level": {"−1.5 to 0 eV": 0.65, "−0.3 to 0 eV": 0.59, "0 to 0.3 eV": 0.59, "0 to 1.5 eV": 0.73}, "shares_at_the_fermi_level_percent": {"Y 4d": 52, "Ru 4d": 10, "Au 5d": 6, "the rest": 32}, "states_at_the_fermi_level_per_eV_per_atom_of_its_element": {"Y 4d": 0.62, "Ru 4d": 0.45, "Au 5d": 0.096}}, "ground_state": {"method": "r²SCAN", "program": "our DFT code", "energy_above_hull_meV_per_atom": 30, "magnetic_order": "none"}, "notes_on_the_results": {"notes": ["Within 1.5 eV of the Fermi level the density of states, per eV and atom and averaged over about 0.1 eV, is highest (1.15) at the lower end of that range. Within 1.5 eV of the Fermi level it is lowest (0.43) at −0.60 eV."]}, "run_times": {"this_property": ["Our DFT code, r²SCAN single point with density of states (8 atoms, 300 k-points, 1,805-point k-mesh for the density of states): 13 s on 16 vCPUs (AMD EPYC)."]}}